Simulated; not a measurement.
{"material": "amorphous SiO₂/largely crystalline HfO₂ with an oxide layer of 50% Nb and 50% Sn", "family": "dipole layers between amorphous silica and largely crystalline hafnia", "design": {"dopant": "Sn", "codopant": "Nb", "share": 50}, "added_cations_1e14_per_cm2": {"Nb": 3.63, "Sn": 3.63}, "method": "Learned potentials made this structure. NEP89 quenched the two films, and PET-MAD relaxed them, and then, with every mass set to 25 u, melted the middle of the stack at 5000 K, held it at 3200 K for 4.5 ps, cooled it to 1400 K in 9 ps and then to 100 K, and relaxed it. r²SCAN at 500 eV (PAW, Γ point, dipole correction) then relaxed it for up to 12 steps, towards 0.12 eV/Å. Atoms tagged 0 stayed where the potentials put them, and those tagged 2 moved as one body. The undoped stacks' and crystalline oxides' values were calculated beforehand in the DFT code, with the same PAW files. A threshold shift is the vacuum step of a blank, which is the same stack with a layer of HfO₂, less this stack's.", "check_against_measurements": "This method missed its check: for six elements, differences between mean shifts were 0.32 V off, where 0.25 was allowed and predicting no change gives 0.44. That supports a large change's direction, and not its size. The other quantities are unchecked. No measured shift was compared for Nb. No measured shift was compared for Sn.", "limits": "There is no silicon channel, gate metal or fixed charge, and the layer was put at the interface by hand. The potentials have no explicit long-range electrostatics. PET-MAD's energies favour large dipoles more than r²SCAN's do, so it probably exaggerates differences between layers. The slab's free faces can set its gap. The melt's height is fixed by an assumed volume for each oxide, which the added thickness mostly repeats.", "note": "This is one small glass. Its step scatters from glass to glass by 0.6 to 1.2 V, depending on the layer, so only the mean of many is a prediction. A state's shares are as the DFT code divides it among the atoms, and another division would give other shares.", "zero_of_the_shifts": "The blank only adds HfO₂ to HfO₂, which should shift nothing, yet its vacuum step lies 0.26 ± 0.05 V from that of the stack with no layer, for an unknown cause. So the zero of these shifts is unsure by about that much, and those from the blank were mostly more negative than the measured ones. This layer's mean shift is negative from the blank and positive from the stack with no layer, so the calculation doesn't show which way it moves a threshold.", "threshold_shift_of_all_cells_V": {"mean": -0.095, "standard_error": 0.073, "cells": 119, "mean_from_the_stack_with_no_layer": 0.182}, "r2SCAN": {"vacuum_step_hafnia_less_silica_eV": -1.586, "slab_gap_eV": 3.322, "highest_filled_state_shares": {"Si": 0.01, "O": 0.94, "Hf": 0.01, "Sn": 0.03, "Nb": 0.02}, "lowest_empty_state_shares": {"Si": 0.01, "O": 0.39, "Hf": 0.02, "Sn": 0.14, "Nb": 0.44}, "threshold_shift_V": 0.182, "largest_force_left_eV_per_angstrom": 0.087, "dopants": {"Nb": {"effective_coordination_number": 4.39, "oxygen_bond_angstrom": 1.904, "share_of_its_oxygens_on_Si": 0.18, "share_of_its_oxygens_on_Hf": 0.35}, "Sn": {"effective_coordination_number": 4.93, "oxygen_bond_angstrom": 2.005, "share_of_its_oxygens_on_Si": 0.17, "share_of_its_oxygens_on_Hf": 0.44}}, "Si_O_Si_bridges": 45, "oxygens_on_one_Si": 6, "O_O_bonds": 0}, "structure_from_the_learned_potentials": {"cell_angstrom": [10.5, 10.5, 29.0], "elements": "Si O Si O O Si Si O Si O O O O Si O Si O O O O Si O Si O O Si Si Si O O O O Si O O Si O O O Si O O O Si O Si O O O O O O O Si Si O O O O O O O Si Si Si O Si O O Si O O O Hf O O O Hf Hf O Hf O O O O O O O O O O Hf O O O Hf O O O Hf O O O O O Hf O O O Hf O Hf O Hf Hf O Hf O O O O O Hf Hf O Hf Hf O O O Hf O Hf Hf O O Hf O O O Hf O Hf Hf O O Sn Nb Sn O Sn O O O O O O Nb O O Sn O O O O O Nb O O Nb", "tags": "00001100011011111111101000011110101011010100110101001100111000000000110012211121221212212221111111212211222122122122121112221111221221122122211111111111111111111111111111", "positions_angstrom": [[4.75, 7.036, 8.492], [2.42, 5.132, 5.746], [0.911, 1.338, 6.011], [9.968, 1.146, 5.242], [8.25, 9.48, 10.558], [7.201, 5.522, 9.142], [4.015, 5.354, 6.124], [6.361, 6.863, 8.702], [9.177, 10.267, 5.675], [10.086, 7.78, 9.568], [6.836, 10.08, 14.272], [8.077, 5.046, 7.845], [2.082, 6.496, 11.597], [3.954, 1.129, 10.584], [6.093, 4.487, 9.783], [1.834, 9.642, 10.842], [3.488, 4.918, 10.013], [8.972, 7.532, 12.015], [4.703, 0.383, 9.342], [1.858, 8.98, 9.352], [2.075, 4.83, 9.169], [4.184, 5.686, 7.733], [3.461, 7.37, 11.434], [8.884, 2.545, 7.957], [4.571, 6.675, 5.336], [6.017, 2.934, 6.099], [1.333, 4.062, 6.34], [8.222, 0.601, 10.576], [2.953, 8.881, 11.746], [0.162, 7.966, 16.029], [2.408, 0.658, 10.73], [9.097, 10.41, 7.315], [1.21, 5.128, 11.779], [2.568, 8.235, 5.355], [4.129, 2.609, 9.978], [8.727, 3.839, 6.984], [0.328, 9.442, 11.442], [7.053, 1.238, 9.634], [7.56, 3.459, 5.894], [8.752, 5.923, 11.82], [10.188, 4.301, 6.347], [6.092, 2.339, 14.165], [1.618, 2.688, 5.505], [0.97, 7.788, 8.708], [1.67, 6.34, 8.732], [9.542, 8.559, 10.899], [4.386, 8.223, 7.432], [1.898, 4.245, 12.945], [6.209, 0.022, 7.351], [9.631, 0.951, 9.793], [0.701, 8.116, 7.173], [10.209, 9.089, 5.155], [1.086, 4.344, 10.358], [4.828, 2.467, 13.111], [6.171, 10.5, 5.721], [0.667, 1.459, 7.611], [8.306, 5.752, 10.278], [4.938, 3.794, 12.121], [4.119, 7.386, 9.941], [5.818, 1.536, 5.26], [7.659, 10.104, 5.145], [1.819, 3.884, 7.861], [4.148, 8.184, 5.809], [5.887, 1.155, 8.461], [1.2, 8.951, 5.869], [4.926, 4.071, 5.707], [9.696, 1.158, 8.201], [5.078, 9.391, 5.22], [10.201, 5.344, 12.233], [4.728, 4.002, 10.5], [1.77, 10.483, 5.881], [5.759, 2.565, 7.67], [4.162, 7.809, 20.085], [4.282, 2.546, 23.43], [0.281, 9.55, 21.842], [6.695, 4.297, 20.153], [8.704, 2.785, 14.339], [5.281, 9.591, 19.718], [6.947, 7.796, 22.328], [3.939, 9.365, 18.104], [4.284, 6.045, 23.429], [3.138, 0.797, 23.852], [9.199, 2.585, 18.175], [5.58, 7.795, 23.8], [1.284, 6.179, 18.012], [0.283, 6.048, 21.842], [5.532, 9.549, 21.844], [6.617, 2.492, 18.298], [0.328, 4.296, 23.797], [8.057, 2.546, 22.039], [8.06, 6.047, 22.037], [2.682, 4.256, 18.335], [9.419, 9.983, 17.855], [7.603, 8.369, 16.422], [1.444, 4.396, 20.031], [5.254, 6.032, 19.721], [9.425, 4.341, 19.931], [1.402, 9.388, 18.143], [8.388, 4.297, 23.85], [10.474, 6.068, 19.684], [5.529, 2.548, 21.843], [3.14, 7.798, 23.851], [1.845, 4.262, 16.315], [1.426, 7.759, 20.198], [0.278, 2.546, 21.839], [9.533, 2.546, 23.427], [3.137, 4.297, 23.855], [4.13, 2.844, 17.484], [5.579, 4.296, 23.799], [9.536, 9.546, 23.43], [6.671, 0.797, 20.208], [9.532, 6.046, 23.427], [0.331, 0.798, 23.799], [7.954, 4.298, 18.46], [1.696, 4.297, 22.326], [2.81, 9.548, 22.04], [3.122, 0.808, 17.624], [5.532, 6.046, 21.842], [9.373, 0.807, 19.995], [6.64, 6.052, 18.267], [6.675, 9.682, 18.219], [8.39, 0.799, 23.854], [4.284, 9.547, 23.429], [6.946, 0.797, 22.329], [6.676, 7.84, 20.105], [0.119, 9.66, 19.725], [7.85, 7.693, 18.34], [7.003, 6.351, 14.927], [2.807, 2.548, 22.041], [2.81, 6.046, 22.04], [5.267, 2.533, 19.79], [5.58, 0.798, 23.801], [1.696, 0.796, 22.325], [2.751, 7.815, 18.646], [4.136, 4.204, 19.831], [8.058, 9.547, 22.046], [1.698, 7.797, 22.326], [1.748, 2.396, 18.366], [8.389, 7.794, 23.854], [0.33, 7.798, 23.798], [6.946, 4.297, 22.326], [9.136, 6.0, 18.008], [8.01, 0.897, 18.494], [0.176, 2.489, 19.691], [7.7, 5.109, 12.708], [4.627, 1.197, 12.093], [7.931, 4.63, 14.625], [0.572, 6.17, 16.073], [5.862, 2.391, 16.304], [8.194, 1.055, 12.144], [5.273, 6.837, 14.308], [4.598, 6.929, 12.487], [7.135, 3.971, 16.371], [4.861, 0.621, 16.439], [9.699, 5.245, 15.338], [3.796, 6.092, 18.204], [4.918, 8.421, 15.409], [2.724, 4.356, 14.65], [9.412, 7.903, 19.676], [1.35, 0.748, 20.262], [0.251, 9.928, 16.348], [1.853, 0.512, 16.133], [3.606, 2.692, 14.188], [7.453, 0.982, 16.267], [9.656, 0.109, 14.762], [4.318, 5.21, 14.948], [6.295, 9.606, 15.993], [4.156, 0.894, 19.553], [1.833, 6.233, 14.74], [8.202, 1.032, 14.112]]}, "structure_after_r2SCAN": {"cell_angstrom": [10.5, 10.5, 29.0], "elements": "Si O Si O O Si Si O Si O O O O Si O Si O O O O Si O Si O O Si Si Si O O O O Si O O Si O O O Si O O O Si O Si O O O O O O O Si Si O O O O O O O Si Si Si O Si O O Si O O O Hf O O O Hf Hf O Hf O O O O O O O O O O Hf O O O Hf O O O Hf O O O O O Hf O O O Hf O Hf O Hf Hf O Hf O O O O O Hf Hf O Hf Hf O O O Hf O Hf Hf O O Hf O O O Hf O Hf Hf O O Sn Nb Sn O Sn O O O O O O Nb O O Sn O O O O O Nb O O Nb", "tags": "00001100011011111111101000011110101011010100110101001100111000000000110012211121221212212221111111212211222122122122121112221111221221122122211111111111111111111111111111", "positions_angstrom": [[4.75, 7.036, 8.492], [2.42, 5.132, 5.746], [0.911, 1.338, 6.011], [9.968, 1.146, 5.242], [8.242, 9.505, 10.562], [7.197, 5.528, 9.117], [4.015, 5.354, 6.124], [6.361, 6.863, 8.702], [9.177, 10.267, 5.675], [10.086, 7.799, 9.566], [6.694, 10.237, 14.05], [8.077, 5.046, 7.845], [1.993, 6.545, 11.514], [3.919, 1.156, 10.523], [6.084, 4.495, 9.745], [1.82, 9.663, 10.826], [3.449, 4.941, 9.995], [8.967, 7.544, 11.986], [4.69, 0.39, 9.321], [1.854, 8.984, 9.348], [2.048, 4.845, 9.145], [4.184, 5.686, 7.733], [3.402, 7.379, 11.395], [8.884, 2.545, 7.957], [4.571, 6.675, 5.336], [6.017, 2.934, 6.099], [1.333, 4.062, 6.34], [8.218, 0.622, 10.538], [2.937, 8.9, 11.728], [0.158, 8.106, 15.687], [2.378, 0.68, 10.694], [9.097, 10.41, 7.315], [1.164, 5.154, 11.713], [2.568, 8.235, 5.355], [4.095, 2.632, 9.907], [8.727, 3.839, 6.984], [0.319, 9.467, 11.436], [7.048, 1.252, 9.614], [7.56, 3.459, 5.894], [8.737, 5.949, 11.744], [10.188, 4.301, 6.347], [6.108, 2.463, 13.992], [1.618, 2.688, 5.505], [0.97, 7.788, 8.708], [1.662, 6.347, 8.697], [9.538, 8.585, 10.887], [4.386, 8.223, 7.432], [1.912, 4.243, 12.82], [6.209, 0.022, 7.351], [9.641, 0.953, 9.788], [0.701, 8.116, 7.173], [10.209, 9.089, 5.155], [1.029, 4.363, 10.304], [4.801, 2.52, 12.999], [6.171, 10.5, 5.721], [0.667, 1.459, 7.611], [8.335, 5.791, 10.203], [4.887, 3.846, 12.042], [4.102, 7.391, 9.926], [5.818, 1.536, 5.26], [7.659, 10.104, 5.145], [1.819, 3.884, 7.861], [4.148, 8.184, 5.809], [5.887, 1.155, 8.461], [1.2, 8.951, 5.869], [4.926, 4.071, 5.707], [9.696, 1.158, 8.201], [5.078, 9.391, 5.22], [10.163, 5.346, 12.203], [4.7, 4.026, 10.426], [1.77, 10.483, 5.881], [5.759, 2.565, 7.67], [4.036, 7.989, 19.8], [4.146, 2.727, 23.137], [0.146, 9.731, 21.548], [6.569, 4.482, 19.865], [8.713, 2.9, 14.233], [5.141, 9.776, 19.436], [6.812, 7.977, 22.034], [3.785, 9.566, 17.844], [4.148, 6.226, 23.136], [3.003, 0.978, 23.558], [9.075, 2.754, 17.91], [5.445, 7.976, 23.506], [1.172, 6.332, 17.733], [0.148, 6.229, 21.548], [5.396, 9.73, 21.55], [6.493, 2.661, 18.034], [0.193, 4.477, 23.503], [7.922, 2.727, 21.745], [7.924, 6.228, 21.743], [2.556, 4.446, 18.104], [9.297, 10.139, 17.583], [7.502, 8.553, 16.154], [1.317, 4.588, 19.764], [5.138, 6.221, 19.43], [9.307, 4.515, 19.655], [1.241, 9.489, 17.849], [8.252, 4.478, 23.556], [10.346, 6.254, 19.403], [5.393, 2.729, 21.55], [3.004, 7.978, 23.558], [1.706, 4.367, 16.1], [1.306, 7.924, 19.908], [0.143, 2.726, 21.545], [9.397, 2.726, 23.133], [3.001, 4.478, 23.561], [4.007, 3.021, 17.219], [5.443, 4.476, 23.506], [9.4, 9.726, 23.136], [6.539, 0.973, 19.922], [9.397, 6.226, 23.133], [0.196, 0.978, 23.505], [7.84, 4.48, 18.197], [1.561, 4.478, 22.032], [2.674, 9.728, 21.746], [3.009, 1.018, 17.369], [5.396, 6.227, 21.549], [9.246, 0.973, 19.721], [6.511, 6.236, 17.97], [6.538, 9.846, 17.95], [8.254, 0.979, 23.56], [4.148, 9.728, 23.135], [6.811, 0.978, 22.035], [6.543, 8.014, 19.817], [-0.011, 9.828, 19.446], [7.734, 7.868, 18.066], [7.008, 6.492, 14.69], [2.671, 2.728, 21.747], [2.675, 6.226, 21.746], [5.141, 2.717, 19.516], [5.444, 0.979, 23.507], [1.56, 0.977, 22.031], [2.638, 7.985, 18.364], [4.014, 4.39, 19.565], [7.923, 9.728, 21.752], [1.562, 7.978, 22.032], [1.636, 2.589, 18.117], [8.254, 7.975, 23.56], [0.195, 7.979, 23.504], [6.81, 4.478, 22.032], [9.009, 6.179, 17.748], [7.885, 1.058, 18.221], [0.04, 2.658, 19.408], [7.636, 5.107, 12.542], [4.6, 1.233, 12.024], [7.899, 4.732, 14.451], [0.554, 6.314, 15.783], [5.741, 2.563, 16.069], [8.164, 1.166, 12.061], [5.205, 6.873, 14.252], [4.509, 6.875, 12.447], [7.028, 4.127, 16.15], [4.752, 0.795, 16.195], [9.665, 5.385, 15.108], [3.685, 6.27, 17.92], [4.789, 8.49, 15.27], [2.709, 4.397, 14.524], [9.282, 8.081, 19.411], [1.236, 0.901, 19.948], [0.169, 10.043, 16.104], [1.724, 0.694, 15.904], [3.617, 2.728, 14.116], [7.344, 1.142, 16.047], [9.556, 0.19, 14.573], [4.326, 5.219, 14.909], [6.154, 9.754, 15.742], [4.03, 1.087, 19.287], [1.885, 6.299, 14.506], [8.124, 1.181, 13.99]]}, "run_times": ["melt and quench of 2 cells with the learned potential PET-MAD, 64 runs (170 atoms): 2,131 to 8,545 s each on 4 vCPUs (AMD EPYC, Intel Xeon).", "r²SCAN relaxation, 128 runs (170 atoms): 104 to 881 s each on 16 vCPUs (AMD EPYC, Intel Xeon).", "HSE06 single point, 3 runs (170 atoms): 659 to 1,040 s each on 16 vCPUs (AMD EPYC, Intel Xeon)."]}